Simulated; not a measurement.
{"formula": "C20H24As2Cl2O4S4", "space_group": "P-1", "property": "spin–orbit splittings at the band edges", "method": {"name": "r²SCAN with spin–orbit coupling", "program": "dft", "known_error": "In our tests on 11 semiconductors with no atom heavier than tellurium, r²SCAN's split-off energies were typically 5% under the measured ones (in Carrier and Wei, arXiv:cond-mat/0403409), while its gaps are usually too narrow, and its spin splittings have had only one test against measurement (Sakano et al., arXiv:1205.3005)."}, "notes": ["The bands, and so the gap, were made self-consistent with spin–orbit coupling, with no atom moved.", "The crystal has an inversion, which with time reversal keeps every level twofold, so no band's spins are split.", "Coordinates of k are in the reciprocal axes of the conventional cell.", "The remaining notes are on the crystal's structure and ground state.", "In a crystal of molecules, the gap in r²SCAN+rVV10 was typically 35 to 45% narrower than by G₀W₀ in our tests."], "values": {"r²SCAN_gap_without_the_coupling_eV": 2.51, "r²SCAN_gap_with_the_coupling_eV": 2.51, "valence_top_at": "near k = (0.08, 0.25, −0.5)", "conduction_bottom_at": "zone-boundary point k = (0, 0.5, −0.5)", "valence_spin_splitting_meV": 0, "valence_spin_splitting_coefficient_α_eV_Å": 0, "conduction_spin_splitting_meV": 0, "conduction_spin_splitting_coefficient_α_eV_Å": 0}, "structure": {"cell": {"a": 8.255, "b": 9.249, "c": 9.591, "alpha": 117.61, "beta": 100.76, "gamma": 98.19}, "sites": [["C", "2i", 0.0156, 0.1775, 0.2722], ["C", "2i", 0.0516, 0.1258, 0.8979], ["C", "2i", 0.1045, 0.9761, 0.8383], ["C", "2i", 0.1193, 0.8808, 0.1605], ["C", "2i", 0.1862, 0.1845, 0.3282], ["C", "2i", 0.1736, 0.2904, 0.0265], ["C", "2i", 0.2381, 0.0344, 0.274], ["C", "2i", 0.3133, 0.3512, 0.4391], ["C", "2i", 0.3224, 0.8346, 0.8354], ["C", "2i", 0.4633, 0.9036, 0.2908], ["H", "2i", 0.0207, 0.7048, 0.6846], ["H", "2i", 0.1096, 0.3703, 0.1098], ["H", "2i", 0.1573, 0.7634, 0.1136], ["H", "2i", 0.2661, 0.4508, 0.4282], ["H", "2i", 0.2561, 0.7504, 0.8697], ["H", "2i", 0.2806, 0.2718, 0.0962], ["H", "2i", 0.2953, 0.7703, 0.7017], ["H", "2i", 0.3942, 0.8215, 0.3255], ["H", "2i", 0.4346, 0.3481, 0.4095], ["H", "2i", 0.4506, 0.8342, 0.1592], ["H", "2i", 0.4594, 0.8684, 0.8917], ["H", "2i", 0.4021, 0.0527, 0.6402], ["As", "2i", 0.1583, 0.2617, 0.6803], ["O", "2i", 0.2727, 0.9893, 0.8956], ["O", "2i", 0.4062, 0.0531, 0.3359], ["S", "2i", 0.2732, 0.4203, 0.9496], ["S", "2i", 0.3741, 0.4191, 0.6605], ["Cl", "2i", 0.0691, 0.6299, 0.3617]], "relaxed_in": "r²SCAN+rVV10", "starting_structure": "a measured one from the Crystallography Open Database"}, "ground_state": {"method": "r²SCAN+rVV10", "program": "dft", "energy_above_hull_meV_per_atom": 181, "magnetic_order": "none"}, "notes_on_the_results": {"notes": ["Without the coupling, neither edge is a threefold level that lies clear of the other bands, so no split-off energy is given."]}, "run_times": {"this_property": ["r²SCAN single point, 2 runs (56 atoms): 20 s (18 k-points) and 28 s (80 k-points) on 16 vCPUs (Intel Xeon).", "r²SCAN single point with band energies, 3 runs (56 atoms, 18 k-points): from 18 s (bands at 15 k-points) to 41 s (bands at 97 k-points) on 16 vCPUs, summing to 84 s.", "r²SCAN+SOC single point with band energies (56 atoms, 18 k-points, with a search for the band edges over many further k-points): 44 s on 16 vCPUs (Intel Xeon).", "Together these used 47 vCPU-minutes."]}}